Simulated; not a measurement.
{"formula": "Cd4OS3", "space_group": "Pmn2_1", "property": "lattice thermal conductivity", "of": {"temperature_K": 300}, "method": {"name": "the phonons' Boltzmann equation with three-phonon, four-phonon and isotope scattering, and wave-like tunnelling between branches, on forces from r²SCAN", "program": "The DFT code, phono3py 4.13 and FourPhonon 1.3, with our own scripts for the force constants", "known_error": "In our test of r²SCAN near 300 K on 44 crystals that are bonded in three dimensions, it lay typically 13% above single crystals' measured values and 50% above polycrystals', and one in ten was off by a factor of 2."}, "notes": ["The crystal is taken as perfectly ordered, and any mixing of its elements on one kind of site, as in a solid solution, would usually lower the conductivity, and greatly if their masses differ widely.", "The conductivity is a mean over directions, for the perfect lattice as it is at 0 K, whether or not that survives to this temperature.", "The force constants were fitted to the forces in 86 randomly displaced supercells, with Born charges found by perturbation theory with r²SCAN.", "The strongest bonds set the cubic forces' share, which says little of a loosely held atom.", "The carriers' medians are weighted by the heat that each mode carries, and that of the free path needn't be the product of the other two. These medians follow whichever modes still carry the heat, so more scattering can raise them.", "Branches are counted from the lowest at each wavevector.", "The phonons' mesh has 441 wavevectors, and a listed mode's share of the heat is that of all its equivalent wavevectors together. The modes nearest Γ also stand for the longer waves that the mesh misses, so their shares, and those of the lowest frequencies, depend on the mesh. The four-phonon rates are sampled at random, so the lifetime and share of a mode that is scattered mostly that way can be far off.", "Tunnelling between branches is in the conductivity, and is left out of the shares of the heat and of the medians.", "An element's sites are numbered in the order in which the structure lists them.", "Wavevectors q are in the reciprocal axes of the conventional cell.", "The remaining notes are on the crystal's structure and ground state.", "The gap of an oxide of Zn, Cd, In or tetravalent Sn in r²SCAN is often half the real one."], "values": {"conductivity_W_per_m_K": 5.3, "conductivity_by_axis_W_per_m_K": {"a": 5.2, "b": 4.7, "c": 5.9}, "isotopically_pure_conductivity_W_per_m_K": 5.4, "conductivity_in_100_nm_grains_W_per_m_K": 2.9, "conductivity_by_axis_within_one_100_nm_grain_W_per_m_K": {"a": 2.9, "b": 2.6, "c": 3.2}, "frequency_below_which_heat_is_carried_in_100_nm_grains_cm-1": {"50%": 50, "90%": 111}, "percent_of_heat_by_the_lowest_three_branches_in_100_nm_grains": 43, "lattice_thermal_diffusivity_mm2_per_s": 3.2, "isochoric_heat_capacity_MJ_per_m3_K": 1.66, "heat_carriers": {"median_free_path_nm": 74, "median_speed_km_per_s": 1.7, "median_lifetime_ps": 43, "percent_of_heat_capacity_that_carries_half_the_heat": 0.9}, "frequency_below_which_heat_is_carried_cm-1": {"50%": 34, "90%": 89}, "percent_of_heat_by_frequency_cm-1": {"0 to 20": 18, "20 to 40": 44, "40 to 60": 16, "60 to 80": 11, "80 to 100": 3, "100 to 120": 4, "over 120": 4}, "percent_of_heat_by_branch": {"1": 17, "2": 22, "3": 26, "4": 2, "5": 2, "6": 2, "7 to 48": 30}, "modes_that_carry_the_most_heat": [{"branch": 3, "at": "q = (0, 0, 1/9)", "equivalent_wavevectors": 2, "frequency_cm-1": 27, "speed_km_per_s": 4.7, "lifetime_ps": 140, "percent_of_heat": 4.9}, {"branch": 3, "at": "q = (0, 1/7, 1/9)", "equivalent_wavevectors": 4, "frequency_cm-1": 37, "speed_km_per_s": 4.0, "lifetime_ps": 74, "percent_of_heat": 4.0}, {"branch": 3, "at": "q = (1/7, 0, 1/9)", "equivalent_wavevectors": 4, "frequency_cm-1": 34, "speed_km_per_s": 4.0, "lifetime_ps": 78, "percent_of_heat": 3.9}, {"branch": 3, "at": "q = (0, 1/7, 0)", "equivalent_wavevectors": 2, "frequency_cm-1": 29, "speed_km_per_s": 4.1, "lifetime_ps": 100, "percent_of_heat": 3.7}, {"branch": 3, "at": "q = (1/7, 0, 0)", "equivalent_wavevectors": 2, "frequency_cm-1": 25, "speed_km_per_s": 4.1, "lifetime_ps": 120, "percent_of_heat": 3.5}, {"branch": 3, "at": "q = (1/7, 1/7, 0)", "equivalent_wavevectors": 4, "frequency_cm-1": 37, "speed_km_per_s": 3.7, "lifetime_ps": 59, "percent_of_heat": 2.7}, {"branch": 2, "at": "q = (0, 1/7, 1/9)", "equivalent_wavevectors": 4, "frequency_cm-1": 18, "speed_km_per_s": 2.4, "lifetime_ps": 120, "percent_of_heat": 2.2}, {"branch": 2, "at": "q = (1/7, 0, 1/9)", "equivalent_wavevectors": 4, "frequency_cm-1": 18, "speed_km_per_s": 2.3, "lifetime_ps": 120, "percent_of_heat": 2.0}], "heat_capacity_weighted_anharmonic_linewidth_percent_of_frequency": 1.1, "cubic_forces_at_classical_thermal_displacements_percent_of_harmonic": 25, "four_phonon_percent_of_heat_carrying_phonons_scattering": 21, "tunnelling_percent_of_conductivity": 2}, "structure": {"cell": {"a": 8.03, "b": 6.96, "c": 6.507}, "sites": [["Cd", "2a", 0, 0.1262, 0], ["Cd", "2a", 0, 0.8214, 0.4485], ["Cd", "4b", 0.2285, 0.6793, 0.0023], ["O", "2a", 0, 0.8263, 0.1096], ["S", "2a", 0, 0.1543, 0.6091], ["S", "4b", 0.2465, 0.3294, 0.1117]], "relaxed_in": "r²SCAN", "starting_structure": "a calculated one from the Alexandria database"}, "ground_state": {"method": "r²SCAN", "program": "dft", "energy_above_hull_meV_per_atom": 37, "magnetic_order": "none"}, "notes_on_the_results": {"notes": ["The conductivity would be 31% higher without four-phonon scattering, and 2% lower in the relaxation-time approximation.", "Our own correction for the longest sound waves, which phono3py's mesh samples poorly, gives 15% of the conductivity.", "The grains' walls are taken to scatter every phonon. The conductivity in grains includes 0.12 W/(m K) of tunnelling, which was calculated again with the walls' scattering added to the modes' widths. The values by axis within one grain include tunnelling.", "By the fitted force constants, the lowest optical mode at Γ is 41 cm⁻¹, moving the atoms mostly along a, with 83% of its kinetic energy on Cd (39% on Cd2 and 39% on Cd1) and 17% on S (17% on S2); and the lowest mode of the waves that double the cell, at q = (0, 1/2, 0), is 27 cm⁻¹, moving the atoms mostly along a, with 82% of its kinetic energy on Cd (37% on Cd3 and 23% on Cd1) and 16% on S (11% on S2). Under 40 cm⁻¹ the fit can be off by tens of cm⁻¹, and can hide a weak instability. A mode can be low because its atoms are heavy, so these shares needn't show which atom is held most loosely.", "A separate calculation of its harmonic spectrum, by frozen waves, found no imaginary mode at its own wavevectors."]}, "run_times": {"this_property": ["Drawing of randomly displaced supercells: 2 s on 4 vCPUs (Intel Xeon).", "r²SCAN single point, 90 runs: from 13 s (64 atoms, 4 k-points) to 63 s (80 atoms, 12 k-points) on 16 vCPUs (AMD EPYC), summing to 39 min.", "r²SCAN DFPT permittivity and Born charges with their ground state (16 atoms, 72 k-points, 336-point k-mesh for the density and further k-points of its own for the field's response): 5.5 min on 16 vCPUs (AMD EPYC).", "phono3py and FourPhonon, phonon Boltzmann transport with three-phonon scattering and randomly sampled four-phonon processes, after a fit of force constants to given forces (16 atoms, 441 three-phonon q-points): 4.2 min on 16 vCPUs (AMD EPYC).", "Together these used 13 vCPU-hours."]}}